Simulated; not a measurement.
{"formula": "Li6WP4", "space_group": "P6_3mc", "property": "spin–orbit splittings at the band edges", "method": {"name": "r²SCAN with spin–orbit coupling", "program": "dft", "known_error": "In our tests on 11 semiconductors with no atom heavier than tellurium, r²SCAN's split-off energies were typically 5% under the measured ones (in Carrier and Wei, arXiv:cond-mat/0403409), while its gaps are usually too narrow, and its spin splittings have had only one test against measurement (Sakano et al., arXiv:1205.3005)."}, "notes": ["The bands, and so the gap, were made self-consistent with spin–orbit coupling, with no atom moved.", "The remaining notes are on the crystal's structure and ground state.", "The gap in r²SCAN is typically 20 to 30% too narrow, by our tests."], "structure": {"cell": {"a": 8.299, "c": 6.503}, "sites": [["Li", "6c", 0.1555, 0.8445, 0], ["Li", "6c", 0.4643, 0.5357, 0.3445], ["W", "2b", "1/3", "2/3", 0.7194], ["P", "2b", "1/3", "2/3", 0.0719], ["P", "6c", 0.1827, 0.8173, 0.6093]], "relaxed_in": "r²SCAN", "starting_structure": "a guess, made by putting other elements into another crystal's structure, and relaxing or resizing it with learned potentials"}, "values": {"r²SCAN_gap_without_the_coupling_eV": 1.49, "r²SCAN_gap_with_the_coupling_eV": 1.46, "valence_top_at": "Γ", "conduction_bottom_at": "H", "valence_spin_splitting_meV": 0, "valence_spin_splitting_coefficient_α_eV_Å": "under 0.05", "conduction_spin_splitting_meV": 0}, "ground_state": {"method": "r²SCAN", "program": "dft", "energy_above_hull_meV_per_atom": 9, "magnetic_order": "none"}, "notes_on_the_results": {"notes": ["Without the coupling, neither edge is a threefold level that lies clear of the other bands, so no split-off energy is given.", "Spins at the valence edge: the band's two branches lie within 1 meV of each other. Near Γ they have no splitting that is linear in k, or one with a coefficient under 0.05 eV Å. The fit gives about 0.025, which is too small to be resolved here.", "Spins at the conduction edge: the band's two branches lie within 1 meV of each other. The edge is a valley away from the k-points at which time reversal makes them meet, so it has no linear coefficient. Of such points the band comes nearest to the edge at Γ, 18 meV higher, near which its branches part by 2αk, with α of 0.08 eV Å across [0 0 1] and next to nothing along it."]}, "run_times": {"this_property": ["r²SCAN+SOC single point with band energies (22 atoms, 36 k-points, with a search for the band edges over many further k-points): 61 s on 16 vCPUs (Intel Xeon)."]}}